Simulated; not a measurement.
{"formula": "La2YAlC", "space_group": "P4/mmm", "property": "electric field gradients and quadrupole couplings", "method": {"name": "r²SCAN", "program": "dft", "known_error": "In our tests on 74 crystals, 83 quadrupole couplings of various elements lay typically 10% from the measured ones, and within 25% four times in five, though small ones can be far off."}, "notes": ["The gradients are for atoms at rest. Vzz is the tensor's principal value of largest size. A coupling is the size of eQVzz/h, for the isotope's tabulated quadrupole moment Q (Stone, IAEA, INDC(NDS)-0833, 2021)."], "caution": "Some of these results are doubtful; see the notes after them.", "structure": {"cell": {"a": 5.22, "c": 4.931}, "sites": [["La", "2e", 0, 0.5, 0.5], ["Y", "1a", 0, 0, 0], ["Al", "1c", 0.5, 0.5, 0], ["C", "1b", 0, 0, 0.5]], "relaxed_in": "r²SCAN", "starting_structure": "a calculated one from the Alexandria database"}, "values": {"sites": {"La": {"Vzz_1e21_V_per_m2": -30.7, "asymmetry": 0.12, "isotope": "139La", "quadrupole_coupling_size_MHz": 153, "highest_NQR_line_MHz": 32.7}, "Y": {"Vzz_1e21_V_per_m2": -24.7, "asymmetry": 0.0}, "Al": {"Vzz_1e21_V_per_m2": -0.35, "asymmetry": 0.0, "Vzz_axis": "along c", "isotope": "27Al", "quadrupole_coupling_size_MHz": 1.23, "highest_NQR_line_MHz": 0.369}, "C": {"Vzz_1e21_V_per_m2": 0.1, "asymmetry": 0.0}}}, "ground_state": {"method": "r²SCAN", "program": "dft", "energy_above_hull_meV_per_atom": 61, "magnetic_order": "none"}, "notes_on_the_results": {"notes": ["By Löwdin's projections, Al's p orbital along the axis of Vzz holds 0.82 electrons, and the two across it 0.86 each on average. These counts move charge from anions to cations, so they compare only between sites with like neighbours, and to about 0.03 electron. In our tests an imbalance of under 0.2 electron followed the gradient poorly.", "At La, Y and C, a coarser mesh of k-points may change the gradient by up to a quarter, or by 0.04 × 10²¹ V/m² where it is small."]}, "run_times": {"this_property": ["r²SCAN single point with electric field gradients, 2 runs (5 atoms): 8 s (1,296 k-points) and 11 s (2,816 k-points) on 4 vCPUs (AMD EPYC).", "r²SCAN single point (5 atoms, 640 k-points): 9 s on 4 vCPUs (AMD EPYC).", "Together these used 1.9 vCPU-minutes."]}}